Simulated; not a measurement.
{"formula": "Y2FeB10", "space_group": "Pbam", "property": "orbital make-up of the electronic states", "method": {"name": "r²SCAN, with Löwdin's projections of the states", "program": "our DFT code", "known_error": "In our tests on 61 crystals, our DFT code and VASP agreed within 0.05 eV on a centre and 1 point on a share nine times in ten, but another choice of orbitals often changes a share by 10 to 60% of itself, and typically moves a centre by 0.1 eV, or by 0.3 for an early metal's d and 0.7 for a metal's p."}, "notes": ["Our DFT code projects the states on free atoms' orbitals, made orthogonal by Löwdin's method, and our own script averages over energy, so counts and shares are approximate.", "A shell's centre is the mean energy of the middle 80% of its filled states, over all its element's atoms, and its marks are the means around their 10% and 90% points. Its count includes its share of the bonds, so a formally empty shell has one too.", "Energies are from the Fermi level, and states are counted down to −12 eV, or −17 for Y 4d and B 2p. A shell may have gaps between its marks, so its centre is a mean and needn't be a level. Weight in a distant band can pull a mark far out, and the centre too.", "Densities of states are of both spins, and are converged to about 5%, except beside narrow peaks and in dips. Those at the Fermi level are averaged over about 0.1 eV, so beside a steep edge they take in its tail.", "The rest of the states lies in shells that aren't named, such as most elements' outer s, or in no orbital, as between the atoms. Most metals' empty p shells aren't projected on, so their neighbours' counts and shares take in part of that weight.", "The d shell of Y is wide enough to take in part of the neighbours' states, so its weight in the filled states and at the Fermi level can be too high.", "The remaining notes are on the crystal's structure and ground state.", "r²SCAN puts the magnetic metals Cr, Fe and Co too low in energy beside many of their compounds, so one that has been made can seem unstable, most of all where that element is among its competing phases."], "values": {"filled_shells": {"Y 4d": {"electrons_per_atom": 1.7, "centre_eV": -4.11, "lower_mark_eV": -9.5, "upper_mark_eV": -0.9}, "Fe 3d": {"electrons_per_atom": 6.8, "centre_eV": -1.86, "lower_mark_eV": -4.6, "upper_mark_eV": -0.7}, "B 2p": {"electrons_per_atom": 2.5, "centre_eV": -5.0, "lower_mark_eV": -10.8, "upper_mark_eV": -1.7}}, "states_at_the_fermi_level_per_eV_per_atom": 0.13, "mean_states_per_eV_per_atom_in_ranges_from_the_fermi_level": {"−1.5 to 0 eV": 0.34, "−0.3 to 0 eV": 0.11, "0 to 0.3 eV": 0.14, "0 to 1.5 eV": 0.17}, "shares_at_the_fermi_level_percent": {"Fe 3d": 40, "B 2p": 31, "Y 4d": 24, "the rest": 4}, "states_at_the_fermi_level_per_eV_per_atom_of_its_element": {"Y 4d": 0.21, "Fe 3d": 0.69, "B 2p": 0.053}}, "structure": {"cell": {"a": 5.566, "b": 11.073, "c": 4.141}, "sites": [["Y", "4g", 0.2153, 0.3711, 0], ["Fe", "2b", 0, 0, 0.5], ["B", "4h", 0.0317, 0.1855, 0.5], ["B", "4h", 0.1289, 0.5391, 0.5], ["B", "4h", 0.1561, 0.6982, 0.5], ["B", "8i", 0.2037, 0.1132, 0.2014]], "relaxed_in": "r²SCAN", "starting_structure": "a calculated one from the Alexandria database"}, "ground_state": {"method": "r²SCAN", "program": "our DFT code", "energy_above_hull_meV_per_atom": 18, "magnetic_order": "none"}, "notes_on_the_results": {"notes": ["Within 1.5 eV of the Fermi level the density of states, per eV and atom and averaged over about 0.1 eV, is highest (0.79) at −1.10 eV. It stays above half of that from −1.43 to −0.88 eV. Within 1.5 eV of the Fermi level it is lowest (0.11) at −0.20 eV."]}, "run_times": {"this_property": ["Our DFT code, r²SCAN single point with density of states (26 atoms, 252 k-points, 1,152-point k-mesh for the density of states): 48 s on 16 vCPUs (AMD EPYC)."]}}